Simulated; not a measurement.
{"formula": "Cs2OsBr5Cl", "space_group": "I4mm", "property": "relaxed structure and formation energy", "method": {"name": "r²SCAN+rVV10", "program": "dft"}, "notes": ["A learned potential took the relaxation's first steps, and DFT finished it. No distortion of lower symmetry was looked for, except any that an order of spins or orbitals brings, so the crystal may be unstable against one.", "The values with spin–orbit coupling rest on a further run, with no atom moved and the spins started along c. All the others leave it out.", "The hull is built from a list of measured and predicted phases of these elements, in the same method. Most of those were relaxed by a learned potential and then loosely by DFT, which in a few left the potential's cell as it was.", "In our tests the cohesive energies of 22 transition metals missed by 0.4 eV per atom on average, and a compound carries its elements' errors in proportion.", "A label such as Br1 counts that element's sites, in the structure's order.", "The formation energy is relative to bcc Cs, hcp Os, solid Br₂ and Cl₂ molecules.", "Our list of phases has no other structure of this formula, so none was compared.", "Its gap is called direct or indirect in the zone of the magnetic cell, which is twice as large as the crystal's primitive cell and folds its bands.", "Its two gaps alone don't show whether spin–orbit coupling has inverted the bands.", "Without a U, the gap in r²SCAN+rVV10 of a compound with moments on an open d shell can be several times too narrow.", "With spin–orbit coupling a gap in r²SCAN+rVV10 is usually too narrow, unless the bands are inverted, so it needn't be nearer the real one than the gap without.", "The magnetic orders were compared without spin–orbit coupling, which is strong on Os, and can change which is lowest.", "r²SCAN+rVV10 can choose the wrong magnetic order, or give one to a crystal that really has none."], "caution": "Some of these results are doubtful; see the notes after them.", "structure": {"cell": {"a": 7.55, "c": 10.267}, "sites": [["Cs", "4b", 0, 0.5, 0], ["Os", "2a", 0, 0, 0.2504], ["Br", "2a", 0, 0, 0.01], ["Br", "8c", 0.2355, 0.2355, 0.2501], ["Cl", "2a", 0, 0, 0.4764]], "relaxed_in": "r²SCAN+rVV10", "before_relaxation": {"source": "a calculated one from the Alexandria database", "space_group": "I4mm", "cell": {"a": 7.725, "c": 10.958}, "sites": [["Cs", "4b", 0, 0.5, 0], ["Os", "2a", 0, 0, 0.2502], ["Br", "2a", 0, 0, 0.0214], ["Br", "8c", 0.2304, 0.2304, 0.2504], ["Cl", "2a", 0, 0, 0.4652]]}}, "values": {"formation_energy_eV_per_atom": -1.206, "energy_above_hull_meV_per_atom": 1, "cohesive_energy_eV_per_atom": 3.3, "band_gap_eV": 0.34, "gap_is_direct": false, "least_direct_gap_eV": 0.37, "density_g_per_cm3": 5.06, "volume_Å3_per_atom": 32.52, "magnetic_order": "antiferromagnetic", "kind_of_order_is_decided_in_this_method": true, "net_moment_μB_per_formula_unit": 0.0, "formation_energy_with_spin_orbit_eV_per_atom": -1.205, "band_gap_with_spin_orbit_eV": 0.17, "dimensions_of_bonding": 3, "is_polar": true, "nearest_neighbours_Å": {"Os–Cl": 2.32, "Os–Br": 2.47, "Cs–Br": 3.71}, "neighbours": {"Cs": "10 Br (8 at 3.71 and 2 at 3.78 Å) and 2 Cl at 3.78 Å [CsBr₁₀Cl₂ cuboctahedron]", "Os": "1 Cl at 2.32 Å and 5 Br (1 at 2.47 and 4 at 2.51 Å) [OsClBr₅ octahedron]", "Br1": "1 Os at 2.47 Å and 4 Cs at 3.78 Å", "Br2": "1 Os at 2.51 Å and 4 Cs at 3.71 Å", "Cl": "1 Os at 2.32 Å and 4 Cs at 3.78 Å"}, "lowest_mixture_of_other_formulas": [{"formula": "Cs2OsBr6", "space_group": "I4/mmm", "share_of_atoms": 0.833, "formation_energy_eV_per_atom": -1.138, "structure_is_by_analogy": true}, {"formula": "Cs2OsCl6", "space_group": "I4/mmm", "share_of_atoms": 0.167, "formation_energy_eV_per_atom": -1.555, "structure_is_by_analogy": true}], "energy_above_that_mixture_meV_per_atom": 1}, "notes_on_the_results": {"notes": ["By the formula's charges, its Os has four 5d electrons, and in an octahedron spin–orbit coupling usually leaves such an ion with no moment (J = 0). So the real crystal may well have no moments on Os, and no order of them. In our tests K₂OsBr₆ and Ba₂YIrO₆ kept their moments even with the coupling, though both are really non-magnetic (Warzanowski et al., doi:10.1103/PhysRevB.108.125120, 2023; and Hammerath et al., arXiv:1707.06027, 2017)."], "on_the_method": {"known_error": "On compounds with a large volume per atom in our tests, it missed measured formation enthalpies by 0.06 eV per atom and volumes by 1.7% on average. Its competing phases and elements may have used any of our builds. Put on one zero, their energies agreed within 0.13 meV per atom in nine of ten, but about one magnetic run in fifty ended in another state."}}, "run_times": {"relaxation_and_ground_state": ["The learned potential PET-MAD, first guess at the structure, which DFT may not use (9 atoms): 13 s on 4 vCPUs (Intel Xeon).", "r²SCAN+rVV10 single point, 7 runs: from 18 s (9 atoms, 75 k-points, light settings) to 42 s (9 atoms, 128 k-points, spin-polarised) on 4 vCPUs (Intel Xeon), summing to 3.2 min.", "r²SCAN+rVV10 single point, 2 runs (18 atoms, spin-polarised): 7 s (64 k-points) and 14 s (32 k-points, light settings) on 16 vCPUs.", "r²SCAN+rVV10 relaxation (9 atoms, 75 k-points, spin-polarised, 6 steps): 11 s on 16 vCPUs (Intel Xeon).", "r²SCAN+rVV10 single point with band energies, 3 runs (18 atoms, spin-polarised): from 16 s (36 k-points, bands at 11 k-points) to 33 s (64 k-points, bands at 23 k-points) on 16 vCPUs, summing to 68 s.", "r²SCAN+rVV10+SOC single point with band energies, 2 runs (18 atoms, 36 k-points): 17 s (bands at 11 k-points) and 19 s (with a search for the band edges over many further k-points) on 16 vCPUs (AMD EPYC).", "Together these used 50 vCPU-minutes."]}}